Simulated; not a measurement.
{"formula": "K2NaH2IO6·4H2O", "space_group": "P-1", "property": "spin–orbit splittings at the band edges", "method": {"name": "r²SCAN with spin–orbit coupling", "program": "dft", "known_error": "In our tests on 11 semiconductors with no atom heavier than tellurium, r²SCAN's split-off energies were typically 5% under the measured ones (in Carrier and Wei, arXiv:cond-mat/0403409), while its gaps are usually too narrow, and its spin splittings have had only one test against measurement (Sakano et al., arXiv:1205.3005)."}, "notes": ["The bands, and so the gap, were made self-consistent with spin–orbit coupling, with no atom moved.", "The crystal has an inversion, which with time reversal keeps every level twofold, so no band's spins are split.", "The remaining notes are on the crystal's structure and ground state.", "The gap in r²SCAN+rVV10 is typically 20 to 30% too narrow, by our tests."], "structure": {"cell": {"a": 6.637, "b": 7.274, "c": 10.571, "alpha": 97.63, "beta": 107.85, "gamma": 93.65}, "sites": [["K", "2i", 0.0605, 0.3123, 0.1479], ["K", "2i", 0.122, 0.3521, 0.6257], ["Na", "2i", 0.2743, 0.805, 0.2335], ["H", "2i", 0.0754, 0.097, 0.3815], ["H", "2i", 0.1639, 0.1535, 0.8649], ["H", "2i", 0.1885, 0.3655, 0.9313], ["H", "2i", 0.3149, 0.1148, 0.389], ["H", "2i", 0.3089, 0.0234, 0.572], ["H", "2i", 0.3553, 0.6217, -0.0111], ["H", "2i", 0.3627, 0.6459, 0.4705], ["H", "2i", 0.3464, 0.0181, 0.0405], ["H", "2i", 0.3823, 0.4743, 0.3707], ["H", "2i", 0.4295, 0.5079, 0.1095], ["I", "2i", 0.367, 0.8279, 0.7518], ["O", "2i", 0.0879, 0.2677, 0.867], ["O", "2i", 0.1014, 0.7428, 0.633], ["O", "2i", 0.2026, 0.0271, 0.4006], ["O", "2i", 0.262, 0.9561, 0.8761], ["O", "2i", 0.3011, 0.5828, 0.3759], ["O", "2i", 0.3118, 0.5785, 0.0629], ["O", "2i", 0.344, 0.0635, 0.1334], ["O", "2i", 0.3672, 0.0594, 0.6713], ["O", "2i", 0.3824, 0.6184, 0.8344], ["O", "2i", 0.5082, 0.7292, 0.6349]], "relaxed_in": "r²SCAN+rVV10", "starting_structure": "a measured one from the Crystallography Open Database"}, "values": {"r²SCAN_gap_without_the_coupling_eV": 3.55, "r²SCAN_gap_with_the_coupling_eV": 3.55, "valence_top_at": "Γ", "conduction_bottom_at": "Γ", "valence_spin_splitting_meV": 0, "valence_spin_splitting_coefficient_α_eV_Å": 0, "conduction_spin_splitting_meV": 0, "conduction_spin_splitting_coefficient_α_eV_Å": 0}, "ground_state": {"method": "r²SCAN+rVV10", "program": "dft", "energy_above_hull_meV_per_atom": 0, "magnetic_order": "none"}, "notes_on_the_results": {"notes": ["Without the coupling, neither edge is a threefold level that lies clear of the other bands, so no split-off energy is given."]}, "run_times": {"this_property": ["r²SCAN single point, 2 runs (48 atoms): 10 s (24 k-points) and 25 s (90 k-points) on 16 vCPUs (AMD EPYC).", "r²SCAN single point with band energies, 2 runs (48 atoms, 24 k-points): 12 s (bands at 7 k-points) and 33 s (bands at 130 k-points) on 16 vCPUs (AMD EPYC).", "r²SCAN+SOC single point with band energies (48 atoms, 24 k-points, with a search for the band edges over many further k-points): 46 s on 16 vCPUs (AMD EPYC).", "Together these used 34 vCPU-minutes."]}}